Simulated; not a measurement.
{"formula": "MgTe0.625Se0.375", "space_group": "P6_3mc", "property": "random alloy", "of": {"alloy": "MgTe1-xSex", "x": 0.375}, "method": {"name": "r²SCAN+rVV10 on a special quasirandom cell of 96 atoms, at 0 K and without the entropy of mixing; the gap is HSE06's without spin–orbit coupling, self-consistent on one k-point, plus what a dense mesh adds in the end members, and with degenerate band edges averaged", "program": "The DFT code, and icet 4.0 for the arrangement", "known_error": "In our tests on 14 alloys of tetrahedral semiconductors, the gap (with spin–orbit coupling, where that was calculated) was on average 0.2 eV narrower than the measured one (mostly at low temperature); outside the nitrides the bowing was on average 0.1 eV off, and usually too small; and six alloys' interaction parameters lay on average 0.03 eV from those fitted to phase diagrams, usually above."}, "notes": ["Among measured and predicted phases the hull is of MgTe (P6_3mc) and MgSe (Fm-3m), and lies 7 meV per atom below the end members in this structure, from which the mixing energy is taken.", "The distances are means over each shared site's 4 nearest atoms.", "The formation energy is relative to hcp Mg, trigonal Te and trigonal Se."], "values": {"band_gap_eV": 3.1, "band_gap_with_spin_orbit_eV": 2.9, "gap_type": "direct", "valence_top_at": "Γ", "conduction_bottom_at": "Γ", "bowing_at_this_x_eV": 1.66, "end_members_gaps_in_this_structure_eV": {"MgTe": 3.38, "MgSe": 3.68}, "mixing_energy_meV_per_atom": 14.7, "interaction_parameter_eV_per_shared_site": 0.126, "formation_energy_eV_per_atom": -1.174, "density_g_per_cm3": 3.65, "volume_Å3_per_atom": 30.44, "volume_above_vegards_law_percent": -0.2, "mean_nearest_neighbour_distances_Å": {"Mg–Te": 2.77, "Mg–Se": 2.6}}, "structure": {"cell": {"a": 4.424, "c": 7.183}, "sites": [["Mg", "2b", "1/3", "2/3", 0], [{"Te": 0.625, "Se": 0.375}, "2b", "1/3", "2/3", 0.3772]], "relaxed_in": "r²SCAN+rVV10", "starting_structure": "one between the relaxed MgTe and MgSe, both begun in the structure of MgTe, which is a measured one from the Crystallography Open Database"}, "ground_state": {"method": "r²SCAN+rVV10", "program": "dft", "energy_above_hull_meV_per_atom": 22}, "notes_on_the_results": {"notes": ["The gap with spin–orbit coupling is HSE06's, less the 0.20 eV that the coupling takes from r²SCAN+rVV10's gap in this cell.", "The structure is the supercell's average, in MgTe's symmetry, and the atoms lie up to 0.30 Å from its sites. A learned potential took the relaxation's first steps, and DFT finished it."]}, "run_times": {"this_property": ["r²SCAN+rVV10 single point, 3 runs (4 atoms): from 4 s (75 k-points) to 5 s (320 k-points) on 4 vCPUs (Intel Xeon 6975P-C), summing to 14 s.", "r²SCAN+rVV10 relaxation (4 atoms, 75 k-points, 4 steps): 7 s on 4 vCPUs (AMD EPYC 9R45).", "r²SCAN+rVV10 single point with band energies, 2 runs (4 atoms, 75 k-points): 4 s (bands at 3 k-points) and 14 s (bands at 60 k-points) on 4 vCPUs (Intel Xeon).", "r²SCAN+rVV10+SOC single point with band energies (4 atoms, 75 k-points, bands at 9 k-points): 8 s on 4 vCPUs (Intel Xeon 6975P-C).", "r²SCAN+rVV10+SOC single point with band energies (4 atoms, 75 k-points, with a search for the band edges over many further k-points): 5 s on 16 vCPUs (AMD EPYC).", "The learned potential PET-MAD, first guess at the structure, which DFT may not use (4 atoms): 12 s on 4 vCPUs (Intel Xeon).", "r²SCAN+rVV10 single point, 4 runs (4 atoms): from 5 s (486 k-points) to 7 s (144 k-points, spin-polarised) on 4 vCPUs (AMD EPYC), summing to 23 s.", "r²SCAN+rVV10 relaxation (4 atoms, 144 k-points, 4 steps): 7 s on 4 vCPUs (AMD EPYC).", "r²SCAN+rVV10 relaxation (96 atoms, 2×2×2 k-mesh, 4 steps): 2.3 min on 16 vCPUs (AMD EPYC).", "r²SCAN+rVV10 single point with band energies, 4 runs (4 atoms): from 4 s (24 k-points, bands at 4 k-points) to 7 s (144 k-points, bands at 64 k-points) on 4 vCPUs (AMD EPYC), summing to 20 s.", "r²SCAN+rVV10 single point with band energies (96 atoms, 1 k-point, bands at 1 k-point): 27 s on 16 vCPUs (AMD EPYC).", "The learned potential PET-MAD, relaxations of the shaken end members, with the choice of their supercell (96 atoms): 48 s on 4 vCPUs (Intel Xeon).", "HSE06 single point with band energies (4 atoms, 48 k-points, bands at 4 k-points): 11 s on 16 vCPUs (AMD EPYC).", "HSE06 single point with band energies, 3 runs (4 atoms, bands at 4 k-points): from 12 s (75 k-points) to 17 s (24 k-points) on 16 vCPUs (AMD EPYC), summing to 45 s.", "icet and the learned potential PET-MAD, search for a special quasirandom structure, and its relaxation to start DFT from (96 atoms): 44 s on 4 vCPUs (AMD EPYC).", "r²SCAN+rVV10+SOC single point with band energies, 2 runs (4 atoms, 24 k-points, bands at 4 k-points): 8 to 12 s each on 4 vCPUs (AMD EPYC).", "r²SCAN+rVV10+SOC single point with band energies (96 atoms, 1 k-point, bands at 1 k-point): 2.0 min on 16 vCPUs (AMD EPYC).", "HSE06 single point with unfolded bands (96 atoms, 1 k-point, bands at 1 k-point): 18 min on 32 vCPUs (AMD EPYC).", "Together these used 11 vCPU-hours.", "Of these, the runs added for a random alloy's supercell (methods run: r²SCAN+rVV10, a learned potential, HSE06, r²SCAN+rVV10+SOC) used 11 vCPU-hours.", "A calculation may also rest on runs that weren't added for it.", "Its runs, timed or not, include those on its pure end members."]}}